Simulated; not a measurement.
{"formula": "Fr2RbYF6", "space_group": "Fm-3m", "property": "band gap", "method": {"name": "HSE06, without phonons or spin–orbit coupling, but for the values that name the coupling", "program": "dft"}, "notes": ["HSE06's band edges were sought on its k-mesh, at points where the ground state's bands lie at or near their edges, and where its own levels pointed to a narrower gap. So a place that symmetry doesn't fix is usually taken from those bands, and is only rough.", "The change that spin–orbit coupling makes to the gap is from HSE06 made self-consistent with it.", "Coordinates of k are in the reciprocal axes of the conventional cell.", "The remaining notes are on the crystal's structure and ground state.", "Nearly all the compounds of Fr from which the hull is built are copies of like elements' compounds, so a missing competing phase is likelier than usual."], "structure": {"cell": {"a": 9.707}, "sites": [["Fr", "8c", 0.25, 0.25, 0.25], ["Rb", "4a", 0, 0, 0], ["Y", "4b", 0.5, 0.5, 0.5], ["F", "24e", 0.2767, 0, 0]], "relaxed_in": "r²SCAN", "starting_structure": "a guess, made by putting other elements into another crystal's structure, with its cell estimated from like compounds, by learned potentials and a fit to DFT's volumes"}, "values": {"band_gap_eV": 8.07, "gap_type": "indirect", "valence_top_at": "near k = (1, 0.23, 0)", "conduction_bottom_at": "Γ", "least_direct_gap_eV": 8.1, "least_direct_gap_at": "Γ", "band_gap_with_spin_orbit_eV": 7.99, "gap_type_with_spin_orbit": "direct, or nearly so", "least_direct_gap_with_spin_orbit_eV": 7.99}, "ground_state": {"method": "r²SCAN", "program": "dft", "energy_above_hull_meV_per_atom": 0, "band_gap_eV": 6.89, "band_gap_with_spin_orbit_eV": 6.87, "magnetic_order": "none"}, "notes_on_the_results": {"on_the_method": {"known_error": "In our tests on 19 halides to which it gave over 6 eV, HSE06 was 2 eV narrower than the measured gap on average."}}, "run_times": {"this_property": ["HSE06 single point with band energies, 2 runs (10 atoms): 5 s (16 k-points, bands at 1 k-point) and 8 s (3×3×3 k-mesh, bands at 4 k-points) on 16 vCPUs (AMD EPYC).", "HSE06+SOC single point with band energies (10 atoms, 16 k-points, bands at 1 k-point): 2.1 min on 32 vCPUs (Intel Xeon).", "Together these used 71 vCPU-minutes."]}}